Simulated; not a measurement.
{"fragment": "CH3CH2CH3", "formula": "C3H8", "face": "tetragonal MoSi₂(112)", "about": "Part of a network of reactions for the thermal atomic layer deposition of MoSi2 on itself. The slab was cut from the crystal at rev-vdW-DF2's lattice (a = 3.215, c = 7.867 Å), and is 8.3 Å thick, with its lowest 57% of atoms held and Si outermost. In rev-vdW-DF2 it had the lowest surface energy of 19 endings of 9 low-index faces that aren't polar, each in its smallest cell, at chemical potentials midway between those of the film's equilibria with its two neighbouring solids. In rev-vdW-DF2's tests of this slab with Cl, CO and an adatom, a finer k-mesh than the energies' moved an energy of adsorption by up to 0.02 eV (1.8%), a wider cell (where the site was the same) by 0.03 eV (2.3%), and more held layers by 0.09 eV (7.4%), where the percentages are of those energies' mean size. Its outer atoms shift off their symmetric places, in patterns that lie within 0.02 eV a cell of one another. The film is taken to be this form of the crystal, though it may grow in another, or be amorphous.", "method": "Plane-wave PAW DFT. rev-vdW-DF2 made the structures and vibrations, from starts that learned potentials proposed, and r²SCAN+rVV10, optB88-vdW and RPBE are single points on those structures. optB88-vdW is close kin to rev-vdW-DF2, so their agreement shows little, and RPBE has no dispersion, so it binds large fragments too weakly. A star marks what is adsorbed. Each fragment is alone in its cell on a clean face, where a film that grows is crowded and rough. Energies are electronic, with no zero-point energy unless they say so. The slab is Mo24Si60, with its lowest 48 atoms held, in a cell of 1.24 nm² by 25 Å, with a dipole correction. Its k-mesh is 2×2 shifted for structures and 3×3 for energies, which are extrapolated from a Gaussian smearing of 0.2 eV. Each energy had a search for lower electronic states. rev-vdW-DF2's also tested for a magnet, and the other methods have spin only where it found one. Free molecules and solids were relaxed in rev-vdW-DF2 too, in cells and meshes of their own, and each method has one cutoff for them and the slab. Atoms count as bonded within 1.22 times the sum of their covalent radii plus 0.1 Å, and hollows of different stacking aren't told apart. Wavenumbers are with the slab held still, so by the reduced mass the stretch of a bond to one of its atoms is too low, by up to about half where that atom is much the lighter.", "search": "The learned potential PET-MAD relaxed 112 starts, which were made by docking it at random sites. It then tried 64 changes to the lowest. Another learned potential relaxed 144 more starts. DFT relaxed 5 of the proposed structures.", "known_errors": ["Against 9 binding energies of H, O and small molecules on Ru, Rh and Ir, derived from measurements, the mean absolute error was 0.33 eV (29% of the mean size) in rev-vdW-DF2, 0.49 (43%) in r²SCAN+rVV10, 0.33 (29%) in optB88-vdW and 0.29 (25%) in RPBE. In rev-vdW-DF2, all of them were too strong. RPBE's error is mostly that of NH₃ and two alkanes, which it binds too weakly or not at all. In rev-vdW-DF2, 7 differences between them of over 0.2 eV (0.61 on average) were 25% off, and 100% had the right sign. So rev-vdW-DF2 missed our pass mark (0.2 eV and 25%, with differences under 50% off and 85% right in sign). Trends between faces are barely tested. No measured case had a halogen, a precursor or a large ligand, or was on Mo or a compound.", "A random 75 early fragments were searched again, about three times as hard and from another seed. In rev-vdW-DF2 that found a state over 0.1 eV lower (3% of a mean formation energy) in 6 of them, by at most 0.8 eV. The larger ones among them had had about 50 to 65 starts on PET-MAD, where later ones have 112."], "adsorption_energy_eV": {"reaction": "CH3CH2CH3(g) → CH3CH2CH3*", "rev-vdW-DF2": -0.32, "r²SCAN+rVV10": -0.32, "optB88-vdW": -0.39, "RPBE": 0.16, "range": "0.55 eV, 185% of their mean size (0.07 eV without RPBE)", "signs": "differ, but only by RPBE's"}, "formation_energy_eV": {"reaction": "3 CH4(g) → CH3CH2CH3* + 2 H2(g)", "rev-vdW-DF2": 1.02, "r²SCAN+rVV10": 1.19, "optB88-vdW": 0.94, "RPBE": 1.76, "range": "0.82 eV, 67% of their mean size (0.25 eV without RPBE)", "signs": "agree"}, "desorption": {"about": "Whole, by detailed balance with an ideal gas, assuming that every collision sticks with no barrier, on 15 sites a nm². It may react sooner. The adsorbate's atoms vibrate harmonically on a rigid slab, with imaginary modes and those under 50 cm⁻¹ raised to that, which understates the entropy of what is loosely bound.", "°C": [200, 300, 400], "rev-vdW-DF2_zero_point_change_on_adsorbing_eV": 0.01, "free_energy_of_adsorption_at_10_Pa_eV": {"rev-vdW-DF2": [0.75, 0.96, 1.17], "r²SCAN+rVV10": [0.75, 0.96, 1.16], "optB88-vdW": [0.68, 0.89, 1.09]}, "log10_rate_constant_per_s": {"rev-vdW-DF2": [12.1, 12.5, 12.7], "r²SCAN+rVV10": [12.0, 12.5, 12.7], "optB88-vdW": [11.3, 11.8, 12.2], "range": [0.8, 0.7, 0.5]}, "unbound_at_this_structure_or_too_weakly_bound_for_a_rate_in": ["RPBE"]}, "in_rev-vdW-DF2": {"bonded": "no bond to the slab", "bonds_to_the_slab_Å": "none, and the nearest contact is 2.85 Å", "own_bonds_Å": {"C1–C5": 1.53, "C5–C8": 1.53}, "bader_charge_e": -0.04, "bader_charges_e": {"C1": 0.03, "C5": 0.06, "C8": 0.02}, "work_function_eV": {"clean": 4.58, "with_it": 4.52}, "largest_move_of_a_slab_atom_Å": 0.01, "wavenumbers_cm-1": "14 29 41 65 73 93 231 277 360 722 859 879 900 1042 1139 1166 1270 1317 1348 1366 1421 1429 1439 1448 1452 2898 2914 2922 2936 2975 2985 2991 2996", "structure_Å": "C1 0.00 0.00 3.38; H2 0.04 -0.09 4.47; H3 0.51 -0.88 2.96; H4 -1.06 -0.05 3.07; C5 0.66 1.29 2.90; H6 0.57 1.36 1.80; H7 0.12 2.16 3.30; C8 2.14 1.38 3.29; H9 2.71 0.54 2.87; H10 2.60 2.31 2.94; H11 2.26 1.34 4.39"}, "run_times": ["a search for a fragment's poses with the learned potential PET-MAD (95 atoms): 464 s on 16 vCPUs (AMD EPYC).", "relaxations with a learned potential, and not DFT (95 atoms): 13 s on one shared H100.", "rev-vdW-DF2 relaxation of a slab, 6 runs (84 to 95 atoms): 23 to 295 s each on 16 vCPUs (AMD EPYC).", "rev-vdW-DF2 single point on a slab, with a search for lower electronic states, 3 runs (84 to 95 atoms): 16 to 363 s each on 16 vCPUs (AMD EPYC).", "r²SCAN+rVV10 single point on a slab, with a search for lower electronic states, 2 runs (84 to 95 atoms): 92 to 113 s each on 16 vCPUs (AMD EPYC).", "optB88-vdW single point on a slab, with a search for lower electronic states, 2 runs (84 to 95 atoms): 29 to 56 s each on 16 vCPUs (AMD EPYC).", "RPBE single point on a slab, with a search for lower electronic states, 2 runs (84 to 95 atoms): 41 to 43 s each on 16 vCPUs (AMD EPYC).", "rev-vdW-DF2 force constants of an adsorbate by finite differences in the DFT code, 2 runs (95 atoms): 559 to 576 s each on 16 vCPUs (AMD EPYC)."]}